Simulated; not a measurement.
{"film": "amorphous In–Zn oxide (In:Zn = 1:2)", "defect": "an oxygen vacancy", "method": "Plane-wave PAW DFT in VASP 6.6.1, with the potentials In_d, Ga_d_GW, Zn, O and H, at 450 eV, in a periodic amorphous cell of about 72 metal atoms, made self-consistent at the one k-point (¼, ¼, ¼). Each run begins with a rough one in PBEsol, which in a charged cell gives a BRMIX warning, as it starts from neutral atoms. Every run is a single point at a structure that r²SCAN relaxed in our DFT code, in a cell that a learned potential had quenched. A defect's structure is a minimum from a search about one site. It needn't be the lowest there, nor its charge the stable one. The cell has one defect for about 100 O, and a uniform background cancels any charge. Its O are matched to the perfect film's by the least movement, which also names any vacant site, and a distance from the defect is from the nearest of that site and its H. The O K edge is the absorption of X-rays by one O's 1s electron, in the dipole approximation, as the mean of three polarisations. The cell is made self-consistent, without spin, with a whole 1s electron or half of one taken from that O and from the cell, in the meta-GGA r²SCAN or LAK. With that density held, the empty levels are found at four special k-points. A line's energy is its level, plus the cost in total energy of the whole hole in the same functional, plus one constant for each method, which puts crystalline ZnO's highest peak at 537.6 eV, the median of seven published spectra, which span 1.1 eV. Lines are Gaussians, 1 eV wide at half height, and there are no vibrations or excitations of a second electron. Everything is for 528 to 548 eV. The edge is where the cross-section first reaches 0.25 Mb, the mean energy is weighted by it, and a peak is a maximum that stands out by 3% of the highest. An initial-state shift is the depth of r²SCAN's 1s level with no hole, less the mean in the perfect cell. For that, the levels of the half of the atoms that lie furthest from the defect are aligned with the perfect cell's. The O is the hydroxyl's, or at a vacancy the one within 4 Å whose level the vacancy changes most, up or down. It's compared with the O at the same site of the perfect film. A film's spectrum would be the mean over all its O. The initial-state shifts aren't corrected for the charged defect's periodic images or background. In, Ga and Zn count as bonded to O within 2.65, 2.35 and 2.5 Å, and to H within 2.45, 2.2 and 2.25, and H to O within 1.3.", "film's_making": "The film is modelled by 7 cubic, periodic and stoichiometric cells of 156 atoms, with no surface and no hydrogen of their own. A learned potential cooled each from a melt, at 10 K/ps from 1,900 to 700 K, at no pressure. 1 more of this film's cells was dropped for beginning to crystallise. r²SCAN relaxed the cells to zero pressure, though a cube keeps a shear stress of about 1 GPa, and aged them: it put a vacancy (neutral, and +2) or a proton at each O, or a hydride beside each metal atom, relaxed, undid that and relaxed again, and kept any form that was over 0.04 eV lower with no O–O or metal–metal bond. A wider search can still find lower ones. A sputtered or ALD film isn't made so, and its structure may differ.", "known_errors": "At three sites in r²SCAN with a whole hole, a 3×3×3 mesh in place of the four k-points changed the cross-section by 1% on average, and moved the edge and peaks by at most 0.1 eV, though a faint peak can come or go. No larger cell was tried, and no second code has repeated a spectrum.", "lab_check": "Six measured peaks of crystalline β-Ga₂O₃, In₂O₃ and Mg(OH)₂ were compared with our nearest ones. On the scale that we had fixed beforehand, from the highest peaks of ZnO and MgO, r²SCAN's with a whole hole were 1.0 eV off on average, or 30% of the peaks' spacing, which misses our bar of 15%. That matched different peaks of MgO, so after seeing the spectra we set the scale here on ZnO alone. On it the miss is 0.5 eV (15%) with a whole hole in either functional, which is no fresh test. Half a hole does as well on the oxides, but gives no separate first peak in the hydroxide. The heights weren't checked, and we found no measured spectrum of a film like these or of a defect.", "series": "O K edges: oxygen vacancies in amorphous In–Zn oxide (In:Zn = 1:2)", "cell": {"name": "cell 3, site 80", "atoms_with_no_defect": "In24 Zn48 O84", "side_Å": 12.44, "film's_density_g/cm³": 6.17}, "charge": "+2", "metals_about_the_vacant_site_in_the_perfect_film": "In2Zn2", "atoms_within_4_Å_of_the_defect_or_described_below,_by_their_numbers_in_this_cell,_xyz_in_Å": "the vacant site: 0.00 0.00 0.00; O 76: 0.96 0.49 1.15; Zn 47: 0.33 1.65 -0.35; O 95: -1.06 1.01 -1.68; In 11: 1.27 -1.67 0.75; In 23: -0.27 -0.90 -2.12; O 103: -0.76 -1.85 1.44; O 78: 0.55 -2.49 -1.11; Zn 44: -1.92 -0.46 2.09; O 93: -2.26 -1.46 -1.22; O 90: -0.24 2.94 0.99; Zn 26: 0.03 1.79 2.64; O 100: 3.11 -0.84 0.04; Zn 56: 2.94 0.73 1.35; O 137: 1.74 -0.14 -2.84; In 16: -3.23 0.50 -1.06; O 96: 1.48 2.66 -1.64; In 21: -1.80 -3.07 0.07; O 107: -1.92 1.38 2.76; O 83: -3.56 0.04 1.06; Zn 61: 3.42 0.19 -1.73", "O": "atom 95", "is": "the most changed O within 4 Å", "neighbours_(and_how_many_O_each_metal_has)": "Zn at 1.97 Å (4 O), Zn at 2.03 Å (4 O), In at 2.11 Å (5 O), In at 2.31 Å (6 O)", "from_the_defect_Å": 2.23, "in_the_perfect_film": "Zn at 1.96 Å (4 O), Zn at 2.09 Å (4 O), In at 2.19 Å (6 O), In at 2.21 Å (6 O)", "moved_from_there_Å": 0.47, "initial-state_shift_in_r²SCAN_eV": 0.75, "of_which_the_change_from_the_perfect_film_eV": 0.6, "absorption_in_the_perfect_film": {"cross-section_in_Mb_at_every_0.5_eV_from_528_eV": {"r²SCAN, whole hole": "0.00 0.00 0.00 0.00 0.00 0.01 0.05 0.14 0.31 0.54 0.82 1.10 1.21 1.14 0.91 0.67 0.54 0.58 0.64 0.64 0.63 0.64 0.63 0.60 0.57 0.51 0.46 0.45 0.44 0.42 0.36 0.33 0.32 0.32 0.33 0.35 0.37 0.39 0.41 0.42 0.43", "r²SCAN, half a hole": "0.00 0.00 0.00 0.00 0.02 0.05 0.11 0.21 0.35 0.51 0.75 1.09 1.34 1.28 1.03 0.76 0.67 0.77 0.82 0.81 0.78 0.75 0.75 0.76 0.70 0.63 0.60 0.59 0.56 0.48 0.42 0.39 0.37 0.37 0.39 0.41 0.43 0.45 0.46 0.49 0.52", "LAK, whole hole": "0.00 0.00 0.00 0.00 0.00 0.01 0.05 0.15 0.31 0.54 0.84 1.11 1.19 1.11 0.87 0.64 0.52 0.55 0.61 0.61 0.60 0.61 0.59 0.56 0.55 0.49 0.45 0.44 0.43 0.41 0.36 0.32 0.31 0.31 0.32 0.35 0.36 0.38 0.40 0.41 0.42"}, "peaks_in_eV_(and_Mb)": {"r²SCAN, whole hole": "534.0 (1.21), 538.6 (0.65)", "r²SCAN, half a hole": "534.1 (1.35), 537.1 (0.83)", "LAK, whole hole": "534.0 (1.19), 537.2 (0.62)"}, "edge_eV": {"r²SCAN, whole hole": 531.85, "r²SCAN, half a hole": 531.65, "LAK, whole hole": 531.84}, "mean_energy_eV": {"r²SCAN, whole hole": 538.45, "r²SCAN, half a hole": 538.57, "LAK, whole hole": 538.42}}, "absorption_with_the_defect": {"cross-section_in_Mb_at_every_0.5_eV_from_528_eV": {"r²SCAN, whole hole": "0.00 0.00 0.00 0.00 0.00 0.02 0.07 0.17 0.35 0.62 0.84 1.04 1.21 1.15 0.96 0.80 0.69 0.61 0.57 0.60 0.61 0.55 0.50 0.48 0.47 0.44 0.40 0.39 0.41 0.43 0.44 0.42 0.37 0.35 0.35 0.37 0.38 0.38 0.34 0.33 0.35", "r²SCAN, half a hole": "0.00 0.00 0.00 0.00 0.01 0.04 0.11 0.24 0.44 0.64 0.79 1.00 1.26 1.31 1.12 0.98 0.85 0.74 0.75 0.84 0.80 0.70 0.64 0.61 0.58 0.52 0.49 0.50 0.51 0.52 0.50 0.47 0.44 0.41 0.42 0.43 0.43 0.40 0.37 0.38 0.44", "LAK, whole hole": "0.00 0.00 0.00 0.00 0.00 0.02 0.08 0.17 0.36 0.62 0.85 1.08 1.21 1.11 0.92 0.76 0.65 0.58 0.55 0.57 0.58 0.53 0.47 0.45 0.44 0.43 0.39 0.38 0.40 0.42 0.43 0.41 0.36 0.34 0.35 0.37 0.38 0.37 0.34 0.31 0.34"}, "peaks_in_eV_(and_Mb)": {"r²SCAN, whole hole": "534.1 (1.21), 537.8 (0.62), 542.9 (0.44), 546.2 (0.38)", "r²SCAN, half a hole": "534.3 (1.33), 537.6 (0.84)", "LAK, whole hole": "534.0 (1.21), 537.8 (0.58), 543.0 (0.43), 546.2 (0.38)"}, "edge_eV": {"r²SCAN, whole hole": 531.77, "r²SCAN, half a hole": 531.53, "LAK, whole hole": 531.74}, "mean_energy_eV": {"r²SCAN, whole hole": 538.29, "r²SCAN, half a hole": 538.37, "LAK, whole hole": 538.25}}, "change_from_the_perfect_film_eV": {"edge": {"r²SCAN, whole hole": -0.09, "r²SCAN, half a hole": -0.11, "LAK, whole hole": -0.1}, "mean energy": {"r²SCAN, whole hole": -0.16, "r²SCAN, half a hole": -0.2, "LAK, whole hole": -0.17}}, "run_times": ["r²SCAN ground state, with core levels and field gradients, in VASP, 2 runs (155 to 156 atoms): 403 to 632 s each on 16 vCPUs (AMD EPYC, Intel Xeon).", "r²SCAN single point with a core hole, and its absorption at that density, in VASP, 2 runs (155 to 156 atoms): 1,476 to 2,831 s each on 16 vCPUs (AMD EPYC, Intel Xeon).", "r²SCAN single point with half a core hole, and its absorption at that density, in VASP, 2 runs (155 to 156 atoms): 1,873 to 2,208 s each on 16 vCPUs (AMD EPYC, Intel Xeon).", "LAK single point with a core hole, and its absorption at that density, in VASP, 2 runs (155 to 156 atoms): 2,281 to 2,494 s each on 16 vCPUs (AMD EPYC).", "LAK ground state, with core levels and field gradients, in VASP, 2 runs (155 to 156 atoms): 844 to 1,001 s each on 16 vCPUs (Intel Xeon)."]}